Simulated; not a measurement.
{"formula": "Ca2Pd2Ag", "space_group": "Immm", "property": "shifts of the vibrations at Γ with pressure", "method": {"name": "harmonic modes at Γ, from force constants by perturbation theory in r²SCAN, in cells with 2% less and more volume, with the shape and atoms relaxed", "program": "The DFT code, with our own scripts for the modes and their slopes", "known_error": "In our only test on a metal, Sb, the slope was nearly twice the measured one, while in 14 insulators without moments, half of 62 measured slopes, all under 10 cm⁻¹ per GPa, were met within 0.4."}, "notes": ["A Grüneisen parameter is −d ln ν/d ln V, and a slope is that times the frequency over the bulk modulus, both at zero pressure and 0 K.", "In our tests, two codes' Grüneisen parameters differed by up to 0.15 for lines above 170 cm⁻¹, and mostly by up to 0.4 for those from 90 to 150, and none under 90 was compared. For a line near 90 cm⁻¹ that pressure softens fast, they were −5.9 and −4.4.", "In our tests on 20 non-magnetic metals in r²SCAN, 1.5 times the k-points along each axis changed the highest line's Grüneisen parameter by 3% or less in 18, and by 10 and 14% in the other two.", "The k-points can move a metal's low modes far: in our tests a denser mesh raised one by half in one metal, and made a large imaginary one real in another."], "caution": "Some of these results are doubtful; see the notes after them.", "values": {"highest_mode_slope_cm-1_per_GPa": 6.5, "highest_mode_gruneisen_parameter": 2.04, "least_gruneisen_parameter_of_modes_from_50_cm-1": 0.5, "modes": [{"frequency_cm-1": 64, "symmetry": "B1u", "allowed_in": "infrared", "gruneisen_parameter": 0.6, "slope_cm-1_per_GPa": 0.6, "kinetic_energy_and_motion": "Ag 71%, Pd 27%"}, {"frequency_cm-1": 97, "symmetry": "B3g", "allowed_in": "Raman", "gruneisen_parameter": 0.5, "slope_cm-1_per_GPa": 0.7, "kinetic_energy_and_motion": "Pd 97%"}, {"frequency_cm-1": 119, "symmetry": "B2u", "allowed_in": "infrared", "gruneisen_parameter": 1.8, "slope_cm-1_per_GPa": 3.1, "kinetic_energy_and_motion": "Ca 54%, Pd 40%"}, {"frequency_cm-1": 119, "symmetry": "B1g", "allowed_in": "Raman", "gruneisen_parameter": 1.6, "slope_cm-1_per_GPa": 2.8, "kinetic_energy_and_motion": "Pd 100%"}, {"frequency_cm-1": 126, "symmetry": "B3u", "allowed_in": "infrared", "gruneisen_parameter": 1.9, "slope_cm-1_per_GPa": 3.5, "kinetic_energy_and_motion": "Ca 80%"}, {"frequency_cm-1": 132, "symmetry": "B2u", "allowed_in": "infrared", "gruneisen_parameter": 1.9, "slope_cm-1_per_GPa": 3.6, "kinetic_energy_and_motion": "Ag 67%, Ca 26%"}, {"frequency_cm-1": 147, "symmetry": "Ag", "allowed_in": "Raman", "gruneisen_parameter": 2.0, "slope_cm-1_per_GPa": 4.4, "kinetic_energy_and_motion": "Pd 84%, Ca 16%"}, {"frequency_cm-1": 165, "symmetry": "B2g", "allowed_in": "Raman", "gruneisen_parameter": 1.2, "slope_cm-1_per_GPa": 2.9, "kinetic_energy_and_motion": "Ca 100%"}, {"frequency_cm-1": 168, "symmetry": "B1u", "allowed_in": "infrared", "gruneisen_parameter": 2.5, "slope_cm-1_per_GPa": 6.2, "kinetic_energy_and_motion": "Ca 78%, Pd 20%"}, {"frequency_cm-1": 174, "symmetry": "B3g", "allowed_in": "Raman", "gruneisen_parameter": 1.43, "slope_cm-1_per_GPa": 3.7, "kinetic_energy_and_motion": "Ca 97%"}, {"frequency_cm-1": 181, "symmetry": "B3u", "allowed_in": "infrared", "gruneisen_parameter": 1.88, "slope_cm-1_per_GPa": 5.0, "kinetic_energy_and_motion": "Ag 65%, Pd 35%"}, {"frequency_cm-1": 216, "symmetry": "Ag", "allowed_in": "Raman", "gruneisen_parameter": 2.04, "slope_cm-1_per_GPa": 6.5, "kinetic_energy_and_motion": "Ca 84%, Pd 16%"}], "bulk_modulus_GPa": 68, "percent_change_of_axes_for_1_percent_of_volume": {"a": 0.23, "b": 0.29, "c": 0.48}}, "structure": {"cell": {"a": 4.475, "b": 5.787, "c": 8.421}, "sites": [["Ca", "4i", 0, 0, 0.2975], ["Pd", "4g", 0, 0.2689, 0], ["Ag", "2b", 0, 0.5, 0.5]], "relaxed_in": "r²SCAN", "starting_structure": "a calculated one from the Materials Project"}, "ground_state": {"method": "r²SCAN", "program": "dft", "energy_above_hull_meV_per_atom": 0, "magnetic_order": "none"}, "notes_on_the_results": {"notes": ["If it's really a metal, free electrons largely hide the infrared lines.", "A separate calculation of its harmonic spectrum, by frozen waves, found no imaginary mode at its own wavevectors."]}, "run_times": {"this_property": ["r²SCAN relaxation in a fixed cell, 8 runs (5 atoms, 864 k-points): from 10 s (2 steps) to 13 s (4 steps) on 16 vCPUs (AMD EPYC), summing to 90 s.", "r²SCAN DFPT Γ-point phonons with their ground state, 3 runs (5 atoms, 864 k-points): 4.0 to 5.4 min each on 16 vCPUs (AMD EPYC), summing to 14 min.", "Together these used 4.2 vCPU-hours."]}}